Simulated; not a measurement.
{"formula": "Cu10Te4S13", "space_group": "Cm", "property": "point defect", "of": {"defect": "Pm on Te's site", "site": ["Te", "2a", 0.2112, 0, 0.5283]}, "method": {"name": "DD-RSH-CAM supercell at one k-point, with the atoms held where r²SCAN left them after a search in PBEsol, and corrected for its size, with the 4f electrons of Pm held in the core, as many as Pm³⁺ has", "program": "VASP 6.6.1, with our DFT code for the band gap and the permittivities, and pydefect 0.10.1 for the correction", "known_error": "This sort of defect wasn't checked systematically, but donors' levels deeper than 0.1 eV were 0.4 eV from measured ones on average, and anion vacancies' 0.2 eV; any level at which the 4f shell of Pm gains or loses an electron is missing, and so is any charge that needs one."}, "notes": ["VASP then ran DD-RSH-CAM on four of the defect's structures and on the perfect cell, with the atoms held. Those are the states that were stable in r²SCAN or might become so, and the hybrid hasn't tested any other charge. The valence-band top is the perfect cell's highest level, moved by r²SCAN's step from its k-point to the true top, and the gap of 1.5 eV is DD-RSH-CAM's by our DFT code. These values leave out spin–orbit coupling, which narrows the ground state's gap by 0.02 eV. DD-RSH-CAM's share of exact exchange falls from 100% at short range to 8% at long range, which is the inverse of the crystal's electronic permittivity, and is half way between at 0.4 Å. In our tests DD-RSH-CAM gives Cu₂O its measured gap, but makes those of CuCl, CuBr and CuI 0.5 to 0.8 eV too wide.", "This Pm has no valence electron left to give once the defect's charge is −1, so at +1 the further holes are on the host's atoms. Only the nearest neighbours are listed, so longer bonds may be left out.", "The remaining notes are on the crystal's structure and ground state.", "r²SCAN puts Cu's and Ag's filled d levels too high, so such a compound's gap is typically 0.6 to 1.1 eV too narrow, and can close."], "caution": "Some of these results are doubtful; see the notes after them.", "structure": {"cell": {"a": 10.142, "b": 14.619, "c": 8.914, "beta": 124.49}, "sites": [["Cu", "2a", 0, 0, 0], ["Cu", "2a", 0.4311, 0, 0.9897], ["Cu", "4b", 0.0952, 0.3742, 0.7456], ["Cu", "4b", 0.2147, 0.2545, 0.4976], ["Cu", "4b", 0.3305, 0.1098, 0.2265], ["Cu", "4b", 0.3356, 0.3747, 0.2451], ["Te", "2a", 0.2112, 0, 0.5283], ["Te", "2a", 0.6991, 0, 0.4696], ["Te", "4b", 0.4698, 0.2646, 0.9831], ["S", "2a", 0.2286, 0, 0.02], ["S", "2a", 0.7419, 0, 0.7711], ["S", "2a", 0.9631, 0, 0.2229], ["S", "4b", 0.0781, 0.3867, 0.9921], ["S", "4b", 0.1995, 0.2363, 0.7438], ["S", "4b", 0.3419, 0.1263, 0.4807], ["S", "4b", 0.3693, 0.3747, 0.5203], ["S", "4b", 0.453, 0.2401, 0.2453]], "relaxed_in": "r²SCAN", "starting_structure": "a calculated one from the Open Quantum Materials Database"}, "values": {"host_band_gap_eV": 1.48, "stable_charges": [2, 1, -1], "transition_levels": [{"charges": "+2/+1", "above_valence_band_eV": 0.52, "below_conduction_band_eV": 0.96}, {"charges": "+1/-1", "above_valence_band_eV": 0.73, "below_conduction_band_eV": 0.76}]}, "ground_state": {"method": "r²SCAN", "program": "our DFT code", "energy_above_hull_meV_per_atom": 19, "magnetic_order": "none"}, "notes_on_the_results": {"notes": ["Charges from +3 to −1 were calculated, in a supercell of 54 atoms whose images lie 10.1 Å apart. There, at one mean-value k-point, away from Γ, VASP relaxed 21 defect structures with PBEsol, and then, with r²SCAN, the best at each charge that the defect held. A relaxation stops, often at its first step in the second functional, once it is predicted to gain under 4 meV more in the first or 8 meV in the second, and that gain is counted. One that runs out of steps may have up to 50 meV left. The size correction (after Kumagai and Oba) uses a static permittivity of 12.5 to 13.7 by axis. Of three sites it is on the one that is lowest at a charge of −1, by 0.27 and 0.36 eV in PBEsol. Its other charges were started only there, and on another site its levels may differ.", "As the Fermi level rises through the gap, the defect's charge goes from +2 to +1, then −1. (+2/+1) lies 0.52 eV above the valence-band top and 0.96 eV below the conduction-band bottom. (+1/−1) lies 0.73 eV above the valence-band top and 0.76 eV below the conduction-band bottom. It takes more than one electron at once (negative U), and there the charge 0 lies 0.22 eV higher.", "Counting from the valence-band top, the study from r²SCAN's energies, in HSE06's gap of 1.2 eV, has (+1/−1) at 0.50 eV. That puts (+1/−1) 0.75 eV below HSE06's conduction-band bottom.", "At a charge of −1, it has 3 S at 2.64 to 2.69 Å, where Te had 3 S at 2.45 Å, and lies 0.5 Å off the site. At a charge of +1, it has 5 S at 2.66 to 3.08 Å, where Te had 3 S at 2.45 Å, and lies 1.1 Å off the site, and 2 S atoms have moved 0.7 to 0.8 Å off their sites, and two S have formed a bond of 2.17 Å. At a charge of +2, with one unpaired electron and 83% of the atoms' spin on one Cu, it has 7 S at 2.70 to 3.21 Å and 1 Cu at 3.29 Å, where Te had 3 S at 2.45 Å, and lies 1.1 Å off the site, and 2 S atoms have moved 0.7 to 0.8 Å off their sites, and two S have formed a bond of 2.16 Å.", "At a charge of −1, DD-RSH-CAM leaves a force of 1.1 eV/Å, net of any in the perfect cell, on an atom, so that state might gain up to some tenths of an eV by relaxing.", "The 4f electrons of Pm are held in the core, so any band edge, level or trapping that they would bring is left out. Not every starting structure settled in the search for a distortion that traps a hole at a charge of −1, so a lower state at a charge of 0 may have been missed."]}, "run_times": {"this_property": ["Our DFT code, r²SCAN DFPT permittivity and Born charges with their ground state (27 atoms, 45 k-points, 135-point k-mesh for the density and further k-points of its own for the field's response): 7.8 min on 16 vCPUs (AMD EPYC).", "Our DFT code, RPA@r²SCAN dielectric matrix at one q-point with its ground state (27 atoms, 1 k-point, 2,272 empty bands, 100 eV screening cutoff): 2.4 min on 16 vCPUs (Intel Xeon).", "Our DFT code, DD-RSH-CAM single point (27 atoms, 3×3×3 k-mesh): 7.6 min on 32 vCPUs (Intel Xeon).", "Our DFT code, DD-RSH-CAM's screened stand-in single point with band energies (27 atoms, 3×3×3 k-mesh, bands at 5 k-points): 7.3 min on 32 vCPUs (Intel Xeon).", "Our DFT code, HSE06 single point with band energies (27 atoms, 3×3×3 k-mesh, bands at 5 k-points): 6.3 min on 32 vCPUs (AMD EPYC).", "Our DFT code, r²SCAN single point with band energies (27 atoms, 32 k-points, bands at 4 k-points): 13 s on 16 vCPUs (AMD EPYC).", "Our DFT code, r²SCAN DFPT Γ-point phonons, permittivity and Born charges with their ground state (27 atoms, 45 k-points, 135-point k-mesh for the density and further k-points of its own for the field's response): 14 min on 16 vCPUs (AMD EPYC).", "pydefect, finite-size charge corrections, 26 runs: 2 to 3 s each on 4 vCPUs (AMD EPYC), summing to 69 s.", "Its runs, timed or not, include those on the perfect crystal, and the semilocal search for the defect's structures."]}}